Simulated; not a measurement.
{"formula": "BaCo4B4", "space_group": "P4_2/n", "property": "orbital make-up of the electronic states", "method": {"name": "r²SCAN, with Löwdin's projections of the states", "program": "our DFT code", "known_error": "In our tests on 61 crystals, our DFT code and VASP agreed within 0.05 eV on a centre and 1 point on a share nine times in ten, but another choice of orbitals often changes a share by 10 to 60% of itself, and typically moves a centre by 0.1 eV, or by 0.3 for an early metal's d and 0.7 for a metal's p."}, "notes": ["Our DFT code projects the states on free atoms' orbitals, made orthogonal by Löwdin's method, and our own script averages over energy, so counts and shares are approximate.", "A shell's centre is the mean energy of the middle 80% of its filled states, over all its element's atoms, and its marks are the means around their 10% and 90% points. Its count includes its share of the bonds, so a formally empty shell has one too.", "Energies are from the Fermi level, and states are counted down to −12 eV, or −17 for Ba 5p and B 2p. A shell may have gaps between its marks, so its centre is a mean and needn't be a level. Weight in a distant band can pull a mark far out, and the centre too.", "Densities of states are of both spins, and are converged to about 5%, except beside narrow peaks and in dips. Those at the Fermi level are averaged over about 0.1 eV, so beside a steep edge they take in its tail.", "The rest of the states lies in shells that aren't named, such as most elements' outer s, or in no orbital, as between the atoms. Most metals' empty p shells aren't projected on, so their neighbours' counts and shares take in part of that weight.", "The empty d shell of Ba is projected on for the shares, and not for the counts.", "The d shell of Ba is wide enough to take in part of the neighbours' states, so its weight at the Fermi level can be too high.", "These states are calculated without spin–orbit coupling, which would split Ba 5p.", "The remaining notes are on the crystal's structure and ground state.", "r²SCAN puts the magnetic metals Cr, Fe and Co too low in energy beside many of their compounds, so one that has been made can seem unstable, most of all where that element is among its competing phases.", "r²SCAN can give a metal moments that are too large, or that the real one lacks, and can choose the wrong order."], "structure": {"origin_choice": 2, "cell": {"a": 7.3, "c": 3.735}, "sites": [["Ba", "2a", 0.25, 0.25, 0.25], ["Co", "8g", 0.1185, 0.6401, 0.1457], ["B", "8g", 0.0527, 0.9145, 0.1452]], "relaxed_in": "r²SCAN", "starting_structure": "a guess, made by putting other elements into a known structure and scaling its cell"}, "values": {"filled_shells": {"Ba 5p": {"electrons_per_atom": 5.9, "centre_eV": -12.46, "lower_mark_eV": -13.4, "upper_mark_eV": -7.5}, "Co 3d": {"electrons_per_atom": 7.8, "centre_eV": -2.26, "lower_mark_eV": -4.6, "upper_mark_eV": -0.7}, "B 2p": {"electrons_per_atom": 2.7, "centre_eV": -4.03, "lower_mark_eV": -8.6, "upper_mark_eV": -1.5}}, "states_at_the_fermi_level_per_eV_per_atom": 0.35, "mean_states_per_eV_per_atom_in_ranges_from_the_fermi_level": {"−1.5 to 0 eV": 0.91, "−0.3 to 0 eV": 0.44, "0 to 0.3 eV": 0.3, "0 to 1.5 eV": 0.47}, "shares_at_the_fermi_level_percent": {"Co 3d": 63, "B 2p": 23, "Ba 5d": 6, "the rest": 8}, "states_at_the_fermi_level_per_eV_per_atom_of_its_element": {"Ba 5d": 0.19, "Co 3d": 0.49, "B 2p": 0.18}}, "ground_state": {"method": "r²SCAN", "program": "our DFT code", "energy_above_hull_meV_per_atom": 159, "magnetic_order": "ferromagnetic"}, "notes_on_the_results": {"notes": ["Within 1.5 eV of the Fermi level the density of states, per eV and atom and averaged over about 0.1 eV, is highest (1.55) at −1.25 eV. Within 1.5 eV of the Fermi level it is lowest (0.28) at +0.15 eV."]}, "run_times": {"this_property": ["Our DFT code, r²SCAN single point with density of states, 2 runs (18 atoms, 250 k-points, 1,458-point k-mesh for the density of states, spin-polarised): 58 to 89 s each on 16 vCPUs.", "Of these, the runs added for the analysis of the shells (methods run: r²SCAN) used 15 vCPU-minutes.", "Of these, the runs added for the analysis of the Fermi level (methods run: r²SCAN) used 24 vCPU-minutes.", "A calculation may also rest on runs that weren't added for it."]}}